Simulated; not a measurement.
{"formula": "AlSbO4", "space_group": "I4_1md", "property": "electronic permittivity and Born charges", "method": {"name": "HSE06 perturbation theory, with the ions held, on the structure from r²SCAN", "program": "dft", "known_error": "In our tests of HSE06 on 19 crystals without moments, the electronic permittivity was typically 2% from the measured one, and at worst 35% too low."}, "notes": ["The indices and the reflectance, at normal incidence, hold well below the gap and above the vibrations, and the polarisability is by Clausius and Mossotti's relation. A single permittivity is a mean over directions, and the single index and the reflectance follow from the mean electronic permittivity. The principal indices are listed lowest first, and the birefringence is their spread.", "Tensors have x along a and y in the plane of a and b, and a Born tensor is that of the atom at its site's listed position, with a row for each direction of the field. An element's sites are numbered in the structure's order.", "The structure's stability wasn't tested in HSE06.", "The values leave out spin–orbit coupling.", "The remaining notes are on the crystal's structure and ground state.", "The gap in r²SCAN is typically 20 to 30% too narrow, by our tests."], "values": {"electronic_permittivity": 3.57, "refractive_index": 1.89, "principal_refractive_indices": [1.868, 1.868, 1.93], "birefringence": 0.062, "reflectance_below_the_gap": 0.095, "electronic_polarisability_Å3_per_formula_unit": 6.75, "electronic_permittivity_tensor": [[3.49, 0, 0], [0, 3.49, 0], [0, 0, 3.72]], "born_charges_e": [{"site": "Al", "mean": 3.23, "tensor": [[3.43, 0, 0], [0, 2.61, 0], [0, 0, 3.65]]}, {"site": "Sb", "mean": 4.83, "tensor": [[5.29, 0, 0], [0, 4.58, 0], [0, 0, 4.64]]}, {"site": "O1", "mean": -2.16, "tensor": [[-1.37, 0, 0], [0, -2.92, -0.14], [0, -0.15, -2.18]]}, {"site": "O2", "mean": -1.87, "tensor": [[-1.36, 0, 0], [0, -2.3, 0.07], [0, 0.04, -1.96]]}]}, "structure": {"cell": {"a": 6.418, "c": 5.952}, "sites": [["Al", "4a", 0, 0, 0], ["Sb", "4a", 0, 0, 0.4858], ["O", "8b", 0, 0.1903, 0.75], ["O", "8b", 0, 0.1986, 0.2375]], "relaxed_in": "r²SCAN", "starting_structure": "a calculated one from the Open Quantum Materials Database"}, "ground_state": {"method": "r²SCAN", "program": "dft", "energy_above_hull_meV_per_atom": 0, "magnetic_order": "none"}, "run_times": {"this_property": ["HSE06 single point (12 atoms, 32 k-points): 9 s on 16 vCPUs (AMD EPYC).", "HSE06 DFPT permittivity and Born charges with their ground state (12 atoms, 32 k-points, further k-points of its own for the field's response): 37 s on 16 vCPUs (AMD EPYC).", "Together these used 12 vCPU-minutes."]}}